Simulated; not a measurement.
{"material": "amorphous P₀.₇Ti₀.₃O₂.₃₅ on 4H-SiC", "family": "amorphous insulators on GaN and silicon carbide", "design": {"channel": "4H-SiC", "host": "P", "guest": "Ti", "share": 0.3, "nitrogen": 0}, "what": "band alignment of amorphous P₀.₇Ti₀.₃O₂.₃₅ on 4H-SiC(0001)", "method": "The line-up is the mean of 10 stacks in r²SCAN, and the insulator's edges are the median of 6 vibrating cells in dielectric-dependent PBE0. All were quenched with the learned potential PET-MAD. The channel's edges are HSE06's, with spin–orbit coupling. The code is our DFT code, but for the channel's lattice and spin–orbit shift and the permittivity, which are VASP's. The interfaces are abrupt, with no interlayer. A stack has a gap if r²SCAN gives it over 0.3 eV at its one k-point. The others are averaged in, and the barriers are unsound if they are the majority. The optical permittivity is from r²SCAN in VASP.", "check_against_measurements": {"summary": "Barriers for holes were compared with 18 photoemission values from three groups, mostly of simple oxides on GaN. A change of insulator within one group's values was 0.63 eV off, against 1.03 eV for predicting no change, but among the metal oxides alone it was hardly better than predicting no change. Barriers for electrons failed the same check (1.6 eV off, no better than no change), and oxynitrides, the interface's own dipole and the other properties are unchecked.", "properties": {"barrier for holes": {"bar": "missed, with an error in a change of 0.63 eV, where 0.5 was allowed and predicting no change gives 1.03", "least_change_taken_as_resolved": "0.65 eV"}}, "failed": {"barrier for electrons": "an error in a change of 1.63 eV, against a bar of 0.50 and 1.60 for predicting no change"}}, "known_limit": "Against 12 measured cases on GaN and SiC, ten of this method's conduction edges were within about 0.8 eV, as often high as low. MgO's was about 3 eV too low, and that of an oxide of Al and Ti 1.5 eV too high. So a change in the barrier for electrons between insulators was no better than predicting none.", "caveats": ["By our own rule, a cell is partly crystallised if its cations' strongest Bragg peak is over half a perfect crystal's. Glassy ones have 0.15 to 0.4 of it, and some lie between.", "The hybrid's gaps of these glasses can miss those of real films by about 2 eV either way. Silica's is 9.9 eV against a measured 8.9 (Afanas'ev and Stesmans, 2000), and MgO's barriers on GaN are 2.3 eV for holes and 0.1 for electrons, against a measured 1.2 and 2.8 (Supardan and colleagues, 2019)."], "percent_of_stacks_with_a_gap": 90.0, "channel_gap_ev": 3.137, "values": {"electron_barrier_ev": 1.645, "hole_barrier_ev": 1.405, "insulator_gap_ev": 6.187, "density_g_cm3": 2.328, "optical_permittivity": 2.653}, "standard_errors_of_sampling": {"electron_barrier_ev": 0.188, "hole_barrier_ev": 0.191, "insulator_gap_ev": 0.085, "density_g_cm3": 0.056, "optical_permittivity": 0.068}, "partly_crystallised_but_counted_with_the_rest": {"stacks": "0 of 10", "cells_of_the_glass": "0 of 6"}, "definitions": "The barrier for holes is the channel's valence edge less the insulator's, and that for electrons is the insulator's conduction edge less the channel's. By our own rule, the glass's valence edge passes over one filled level for every 20 anions, which in oxides usually puts it 0.2 to 0.7 eV under the highest, and with nitrogen can put it further. Its conduction edge passes over up to as many empty levels that are spread over fewer than ten atoms.", "run_times": ["r²SCAN and HSE06 on the channel's crystal in our DFT code (8 atoms): 8 s on 16 vCPUs (Intel Xeon).", "melt, quench and vibrations of the glass with PET-MAD, 6 runs (107 atoms): 1,302 to 2,799 s each on 4 vCPUs (AMD EPYC, Intel Xeon).", "r²SCAN relaxation of the glass in our DFT code, 6 runs (107 atoms): 359 to 962 s each on 16 vCPUs (AMD EPYC).", "levels of the glass in our DFT code, once with HSE06 and twice with dielectric-dependent PBE0, 6 runs (107 atoms): 219 to 554 s each on 16 vCPUs (AMD EPYC, Intel Xeon).", "melt and quench of the insulator on the channel with PET-MAD, 10 runs (284 atoms): 1,293 to 3,192 s each on 16 vCPUs (AMD EPYC).", "r²SCAN relaxation of the stack in our DFT code, 10 runs (380 atoms): 332 to 825 s each on 16 vCPUs (AMD EPYC, Intel Xeon)."]}